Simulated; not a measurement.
{"formula": "GeAsSe", "space_group": "Pnna", "property": "a dopant's or impurity's charge states, levels and formation energy", "of": {"defect": "interstitial Ta"}, "series": ["Guests between the atoms in GeAsSe (Pnna)", "Ta between the atoms in different crystals"], "results": {"r²SCAN+rVV10": {"method": {"name": "r²SCAN+rVV10 supercell at one k-point, searched from several starting structures in PBEsol, corrected for its size, and set against HSE06's band edges", "program": "VASP 6.6.1 for the supercells and the alignment of the band edges, and our DFT code for the host's permittivities, gap in HSE06 and competing phases, with our own scripts for the search, the relaxations and the size correction", "known_error": "As it's run here, against 10 measured levels of interstitials (all in Si or Ge), this method was 0.08 eV off on average, or 7% of the gap (18% at worst), where guessing mid-gap is 27% off. Any that it didn't find in the gap (2) count as at its edge. That passed our mark. As it's run here, against 33 measured levels of 4d and 5d metals on a site (21 in Si or Ge), this method was 0.18 eV off on average, or 14% of the gap (35% at worst), and mostly too high, where guessing mid-gap is 26% off. Any that it didn't find in the gap (5) count as at its edge. That passed our mark. The tests of the method as it's run here weren't blind: the calculation, and our rules for which values count, were refined after results on those cases had been seen, though nothing was fitted to them. Formation energies were checked only for 8 interstitial 3d metals in Si, and were 0.43 eV (16%) from measured ones on average, and mostly too low.", "formation_energies": "They are VASP's, and aren't shifted to our DFT code's, since no repeat in that code gave one. Only one of the host's elements is set by our DFT code's formation energy of the host. VASP's PAW files here are lighter, and on 247 binary compounds such files' formation energies differed from our DFT code's by 2% on average, but by up to 0.6 eV an ion in oxides."}, "values": {"stable_charges": null, "transition_levels": null, "formation_energy_with_fermi_level_at_valence_band_top_eV": null, "formation_energy_with_fermi_level_in_mid_gap_eV": null}}, "HSE06": {"method": {"name": "HSE06 supercell at one k-point, with the atoms relaxed from where r²SCAN+rVV10 left them after a search in PBEsol, and also from where the other hybrid did, and corrected for its size", "program": "Our DFT code, after the semilocal runs in VASP 6.6.1, with our own scripts for the search, the relaxations and the size correction", "known_error": "As it's run here, against 9 measured levels of interstitials (all in Si or Ge), this method was 0.13 eV off on average, or 12% of the gap (28% at worst), where guessing mid-gap is 26% off. Any that it didn't find in the gap (2) count as at its edge. That missed our pass mark, since it lacked over a fifth of the levels. It gave no value for 1 more. As it's run here, against 33 measured levels of 4d and 5d metals on a site (21 in Si or Ge), this method was 0.12 eV off on average, or 10% of the gap (32% at worst), and mostly too high, where guessing mid-gap is 26% off. Any that it didn't find in the gap (6) count as at its edge. That passed our mark. The tests of the method as it's run here weren't blind: the calculation, and our rules for which values count, were refined after results on those cases had been seen, though nothing was fitted to them."}, "values": {"stable_charges": null, "transition_levels": null}}, "DD-RSH-CAM": {"method": {"name": "DD-RSH-CAM supercell at one k-point, with the atoms relaxed from where r²SCAN+rVV10 left them after a search in PBEsol, and corrected for its size", "program": "Our DFT code, after the semilocal runs in VASP 6.6.1, with our own scripts for the search, the relaxations and the size correction", "known_error": "As it's run here, against 9 measured levels of interstitials (all in Si or Ge), this method was 0.23 eV off on average, or 20% of the gap (54% at worst), and mostly too high, where guessing mid-gap is 26% off. Any that it didn't find in the gap (2) count as at its edge. That missed our pass mark, since it lacked over a fifth of the levels. It gave no value for 1 more. As it's run here, against 31 measured levels of 4d and 5d metals on a site (21 in Si or Ge), this method was 0.17 eV off on average, or 13% of the gap (32% at worst), and mostly too high, where guessing mid-gap is 25% off. Any that it didn't find in the gap (6) count as at its edge. That passed our mark. It gave no value for 2 more. The tests of the method as it's run here weren't blind: the calculation, and our rules for which values count, were refined after results on those cases had been seen, though nothing was fitted to them."}, "values": {"stable_charges": null, "transition_levels": null}}}, "explaining_quantities": {"about": "These are for the first supercell, and the charges that came out stable, except those whose energy is only an estimate. Each functional relaxes from the last one's structure, and stops once it's predicted to gain under 8 meV more (16 in r²SCAN, after its first step), so distances may be a few hundredths of an Å off its own minimum, or still the last one's. One k-point can split bonds that should be equal, by as much as 6% for a soft centre in a narrow gap, and so a splitting of that size doesn't show a real distortion. A guest's move off its site may be false too. Orbitals are Kohn–Sham ones at the supercell's one k-point, which misses the band edges, and count from that functional's own valence-band top with no correction for the cell's charge, so they aren't transition levels. The nearest atoms needn't all be bonded.", "host_band_edges_on_r²SCAN+rVV10's_structure_with_the_mean_potentials_aligned": {"r²SCAN+rVV10": {"valence_band_top_eV": 0.0}, "HSE06": {"valence_band_top_eV": -0.23, "conduction_band_bottom_eV": 2.04}}, "r²SCAN+rVV10": {"moments_and_shares": "within VASP's atomic spheres", "by_charge": {"+4": {"is_settled": false, "nearest_atoms_Å": {"Se": [2.41, 2.42, 2.55, 2.55]}, "the_cell's_moment_μB": 1, "moment_on_the_guest_μB": 0.64, "highest_filled_orbital": {"eV": 0.34, "percent_on_the_guest": 59}, "lowest_empty_orbital": {"eV": 1.0, "percent_on_the_guest": 56}}, "+2": {"is_settled": false, "nearest_atoms_Å": {"Ge": [2.5, 2.87], "Se": [2.5, 2.62, 2.66, 2.73], "As": [3.01]}, "largest_move_of_a_host_atom_Å": 0.62, "the_cell's_moment_μB": 1, "moment_on_the_guest_μB": 0.61, "highest_filled_orbital": {"eV": 0.43, "percent_on_the_guest": 55}, "lowest_empty_orbital": {"eV": 1.27, "percent_on_the_guest": 49}}, "+1": {"is_settled": false, "nearest_atoms_Å": {"Ge": [2.51, 2.54], "Se": [2.54, 2.62, 2.66, 2.75], "As": [2.97]}, "largest_move_of_a_host_atom_Å": 0.62, "the_cell's_moment_μB": 0, "highest_filled_orbital": {"eV": 0.61, "percent_on_the_guest": 28}, "lowest_empty_orbital": {"eV": 1.41, "percent_on_the_guest": 46}}, "0": {"is_settled": false, "nearest_atoms_Å": {"Se": [2.46, 2.73, 2.74, 2.81], "Ge": [2.55, 2.58], "As": [2.75]}, "largest_move_of_a_host_atom_Å": 0.94, "the_cell's_moment_μB": 1, "moment_on_the_guest_μB": 0.54, "highest_filled_orbital": {"eV": 0.91, "percent_on_the_guest": 52}, "lowest_empty_orbital": {"eV": 1.6, "percent_on_the_guest": 29}}, "-1": {"is_settled": false, "nearest_atoms_Å": {"Se": [2.49], "Ge": [2.51, 2.68], "As": [2.58, 2.71, 2.79, 2.83]}, "largest_move_of_a_host_atom_Å": 0.94, "the_cell's_moment_μB": 0, "highest_filled_orbital": {"eV": 0.67, "percent_on_the_guest": 6}, "lowest_empty_orbital": {"eV": 1.57, "percent_on_the_guest": 24}}, "-3": {"is_settled": false, "nearest_atoms_Å": {"Se": [2.35], "Ge": [2.54, 2.59, 2.62, 2.62], "As": [2.63]}, "largest_move_of_a_host_atom_Å": 1.07, "the_cell's_moment_μB": 0, "highest_filled_orbital": {"eV": 0.83, "percent_on_the_guest": 9}, "lowest_empty_orbital": {"eV": 1.93, "percent_on_the_guest": 13}}}}, "HSE06": {"moments_and_shares": "Hirshfeld's and Voronoi's, in our DFT code", "by_charge": {"+4": {"is_settled": false, "nearest_atoms_Å": {"Se": [2.41, 2.42, 2.52, 2.53]}, "largest_move_of_a_host_atom_Å": 0.4, "the_cell's_moment_μB": 1, "moment_on_the_guest_μB": 0.76, "highest_filled_orbital": {"eV": 0.25, "percent_on_the_guest": 44}, "lowest_empty_orbital": {"eV": 1.47, "percent_on_the_guest": 42}}, "+3": {"is_settled": false, "nearest_atoms_Å": {"Se": [2.49, 2.58, 2.63, 2.7], "As": [2.8], "Ge": [2.95, 3.01]}, "largest_move_of_a_host_atom_Å": 0.47, "moment_on_the_guest_μB": 1.42, "highest_filled_orbital": {"eV": 0.23, "percent_on_the_guest": 48}, "lowest_empty_orbital": {"eV": 1.62, "percent_on_the_guest": 41}}, "+2": {"is_settled": false, "nearest_atoms_Å": {"Ge": [2.5, 2.87], "Se": [2.5, 2.64, 2.66, 2.7], "As": [2.97]}, "largest_move_of_a_host_atom_Å": 0.63, "the_cell's_moment_μB": 1, "moment_on_the_guest_μB": 0.75, "highest_filled_orbital": {"eV": 0.36, "percent_on_the_guest": 44}, "lowest_empty_orbital": {"eV": 1.73}}, "+1": {"is_settled": false, "nearest_atoms_Å": {"Ge": [2.5, 2.53], "Se": [2.55, 2.6, 2.65, 2.75], "As": [2.94]}, "largest_move_of_a_host_atom_Å": 0.6, "the_cell's_moment_μB": 0, "highest_filled_orbital": {"eV": 0.64, "percent_on_the_guest": 21}, "lowest_empty_orbital": {"eV": 1.92, "percent_on_the_guest": 34}}, "0": {"is_settled": false, "nearest_atoms_Å": {"Se": [2.48, 2.72, 2.73, 2.76], "Ge": [2.54, 2.58], "As": [2.75]}, "the_cell's_moment_μB": 1, "moment_on_the_guest_μB": 0.67, "highest_filled_orbital": {"eV": 0.89, "percent_on_the_guest": 39}, "lowest_empty_orbital": {"eV": 2.11, "percent_on_the_guest": 20}}, "-1": {"is_settled": false, "nearest_atoms_Å": {"Se": [2.48, 3.08], "Ge": [2.5, 2.68], "As": [2.57, 2.71, 2.78, 2.82]}, "largest_move_of_a_host_atom_Å": 0.94, "the_cell's_moment_μB": 0, "highest_filled_orbital": {"eV": 0.79, "percent_on_the_guest": 4}, "lowest_empty_orbital": {"eV": 2.05, "percent_on_the_guest": 15}}, "-3": {"is_settled": false, "nearest_atoms_Å": {"Se": [2.32], "Ge": [2.54, 2.58, 2.63, 2.63], "As": [2.64]}, "largest_move_of_a_host_atom_Å": 1.09, "the_cell's_moment_μB": 0, "highest_filled_orbital": {"percent_on_the_guest": 5}, "lowest_empty_orbital": {"eV": 2.42, "percent_on_the_guest": 10}}}}, "DD-RSH-CAM": {"moments_and_shares": "Hirshfeld's and Voronoi's, in our DFT code", "by_charge": {"+4": {"is_settled": false, "nearest_atoms_Å": {"Se": [2.42, 2.42, 2.52, 2.53]}, "largest_move_of_a_host_atom_Å": 0.4, "the_cell's_moment_μB": 1, "moment_on_the_guest_μB": 0.79, "highest_filled_orbital": {"eV": 0.13, "percent_on_the_guest": 40}, "lowest_empty_orbital": {"eV": 1.57, "percent_on_the_guest": 43}}, "+3": {"is_settled": false, "nearest_atoms_Å": {"Se": [2.49, 2.59, 2.63, 2.71], "As": [2.81], "Ge": [2.96, 3.01]}, "moment_on_the_guest_μB": 1.45, "highest_filled_orbital": {"eV": 0.11, "percent_on_the_guest": 45}, "lowest_empty_orbital": {"eV": 1.76, "percent_on_the_guest": 42}}, "+2": {"is_settled": false, "nearest_atoms_Å": {"Se": [2.62, 2.67, 2.69, 2.73], "Ge": [2.75, 2.77], "As": [2.84, 3.18]}, "largest_move_of_a_host_atom_Å": 0.39, "the_cell's_moment_μB": 3, "moment_on_the_guest_μB": 1.91, "highest_filled_orbital": {"eV": 0.51, "percent_on_the_guest": 40}, "lowest_empty_orbital": {"eV": 2.16, "percent_on_the_guest": 19}}, "+1": {"is_settled": false, "nearest_atoms_Å": {"Ge": [2.5, 2.53], "Se": [2.56, 2.58, 2.64, 2.75], "As": [2.96]}, "largest_move_of_a_host_atom_Å": 0.59, "the_cell's_moment_μB": 0, "highest_filled_orbital": {"eV": 0.62, "percent_on_the_guest": 22}, "lowest_empty_orbital": {"eV": 2.09, "percent_on_the_guest": 34}}, "0": {"is_settled": false, "nearest_atoms_Å": {"Se": [2.48, 2.72, 2.73, 2.77], "Ge": [2.55, 2.59], "As": [2.75]}, "the_cell's_moment_μB": 1, "moment_on_the_guest_μB": 0.7, "highest_filled_orbital": {"eV": 0.83, "percent_on_the_guest": 36}, "lowest_empty_orbital": {"eV": 2.23, "percent_on_the_guest": 35}}, "-1": {"is_settled": false, "nearest_atoms_Å": {"Se": [2.48, 3.09], "Ge": [2.51, 2.69], "As": [2.58, 2.71, 2.78, 2.81]}, "the_cell's_moment_μB": 0, "highest_filled_orbital": {"eV": 0.78, "percent_on_the_guest": 4}, "lowest_empty_orbital": {"eV": 2.22, "percent_on_the_guest": 16}}, "-3": {"is_settled": false, "nearest_atoms_Å": {"Se": [2.32], "Ge": [2.54, 2.58, 2.63, 2.63], "As": [2.63]}, "largest_move_of_a_host_atom_Å": 1.09, "the_cell's_moment_μB": 0, "highest_filled_orbital": {"percent_on_the_guest": 6}, "lowest_empty_orbital": {"eV": 2.57, "percent_on_the_guest": 10}}}}}, "structure": {"host": {"relaxed_in": "r²SCAN+rVV10", "relaxed_by": "our DFT code", "cell": {"a": 5.086, "b": 10.189, "c": 11.909}, "sites": [["Ge", "4c", 0.25, 0, 0.2344], ["Ge", "4d", 0.7054, 0.25, 0.25], ["As", "8e", 0.0785, 0.5855, 0.8689], ["Se", "8e", 0.0714, 0.6565, 0.3899]], "starting_structure": "a measured one from the Crystallography Open Database"}, "defect_in_r²SCAN+rVV10": {"supercell_vectors_Å": [[10.172, 0.0, 0.0], [0.0, 10.189, 0.0], [0.0, 0.0, 11.909]], "the_16_nearest_atoms_from_the_guest_by_charge_Å": {"+4, not settled": [["Se", 0.93, 1.47, -1.67], ["Se", -0.94, -1.46, -1.68], ["Se", 1.64, -1.64, 1.06], ["Se", -1.69, 1.58, 1.07], ["Ge", 0.0, 0.01, -3.41], ["Ge", 2.55, 0.03, 2.62], ["Ge", -2.63, -0.08, 2.61], ["Se", 3.38, 1.53, 1.01], ["Ge", -0.16, 2.59, 2.84], ["Ge", 0.09, -2.65, 2.8], ["Se", -3.44, -1.59, 0.99], ["As", 0.85, 0.84, 4.21], ["As", -0.94, -0.91, 4.19], ["As", 0.86, 4.19, 1.29], ["As", -0.88, -4.28, 1.25], ["Se", 4.15, -1.58, -1.63]], "+2, not settled": [["Ge", 1.39, -1.14, 1.73], ["Se", 2.32, 0.82, -0.45], ["Se", 0.25, -2.61, -0.04], ["Se", -0.4, 0.54, -2.57], ["Se", -2.68, 0.46, 0.15], ["Ge", -1.38, 1.44, 2.07], ["As", -0.3, 2.96, 0.46], ["As", -0.4, -0.46, 3.32], ["Ge", -3.69, -1.25, 1.56], ["Ge", 3.71, 1.33, 1.48], ["Ge", -0.98, -3.77, 1.75], ["Se", -2.05, -2.8, -2.7], ["Ge", -1.17, -1.17, -4.14], ["As", -2.17, -2.2, 3.22], ["Ge", 1.51, 3.91, 1.82], ["Se", 2.35, 2.24, 3.23]], "+1, not settled": [["Ge", -0.91, 1.24, 1.99], ["Se", 2.35, 0.81, -0.49], ["Ge", 1.4, -1.34, 1.64], ["Se", -2.6, 0.33, 0.04], ["Se", 0.34, -2.63, -0.22], ["Se", -0.33, 0.52, -2.68], ["As", -0.07, 2.95, -0.29], ["As", -0.41, -0.86, 3.25], ["Ge", -3.63, -1.33, 1.45], ["Ge", 3.73, 1.18, 1.46], ["Ge", -0.97, -3.92, 1.4], ["Ge", 1.52, 3.77, 1.4], ["Se", 2.26, 2.2, 3.04], ["Se", -2.0, -2.82, -2.8], ["As", -2.18, -2.52, 3.02], ["Ge", -1.07, -1.21, -4.23]], "0, not settled": [["Se", 2.37, 0.4, -0.52], ["Ge", -1.24, 0.7, 2.12], ["Ge", 1.03, -1.36, 1.94], ["Se", 0.15, -2.73, -0.04], ["Se", -0.45, 0.18, -2.69], ["As", -0.23, 2.73, -0.23], ["Se", -2.8, 0.04, 0.16], ["As", -0.7, -1.15, 3.7], ["Ge", 1.38, 3.47, 1.45], ["Ge", 3.68, 0.92, 1.46], ["Se", 2.24, 1.92, 3.06], ["Ge", -3.76, -1.67, 1.51], ["Ge", -1.06, -4.13, 1.5], ["Ge", 1.21, 1.05, -4.28], ["As", 2.32, 2.75, -2.92], ["Se", -2.09, -3.11, -2.75]], "-1, not settled": [["Se", -0.12, -2.43, -0.57], ["Ge", -0.97, 1.34, 1.89], ["As", 2.32, 0.94, -0.62], ["Ge", 1.87, -0.82, 1.74], ["As", 0.57, 2.61, -0.5], ["As", -2.75, 0.39, 0.25], ["As", -0.35, 0.53, -2.75], ["Se", -0.31, -0.66, 3.06], ["Ge", -1.06, -3.71, 1.24], ["Ge", 3.77, 0.99, 1.72], ["As", -2.06, 2.35, -2.91], ["Ge", -3.82, -1.17, 1.79], ["Ge", 1.63, 3.9, 1.32], ["Se", 2.59, -2.26, -2.8], ["Se", -2.9, -2.24, -2.72], ["Ge", -1.33, -1.24, -4.2]], "-3, not settled": [["Se", 0.77, -1.12, -1.91], ["Ge", 0.52, 2.39, 0.67], ["Ge", 2.47, -0.03, 0.78], ["Ge", -2.34, -0.3, 1.14], ["Ge", -0.02, -2.4, 1.06], ["As", -1.75, 1.52, -1.25], ["Se", 1.27, 1.05, 2.61], ["As", -1.8, -2.15, 2.77], ["Se", -0.85, -3.85, -0.69], ["Se", -3.88, -1.06, -0.55], ["As", 2.19, 3.32, -0.84], ["As", 1.15, 1.49, -3.66], ["As", 3.84, 1.47, -0.6], ["Se", -1.8, -0.99, -3.79], ["Se", -0.55, 3.9, 2.22], ["As", 3.52, -1.74, 2.25]]}}}, "notes": {"on all the methods": ["Charges from +5 to −4 were calculated, in a supercell of 48 atoms whose images lie 10.2 Å apart. There, at one mean-value k-point, away from Γ, VASP relaxed 82 defect structures with PBEsol, and then, with r²SCAN+rVV10, the best at each charge that the defect held. A relaxation stops, often at its first step in the second functional, once it is predicted to gain under 4 meV more in the first or 8 meV in the second (16 after its first step), and that gain is counted. One that runs out of steps may have up to 50 meV left. The size correction (after Kumagai and Oba) uses a static permittivity of 7.4 to 12.9 by axis.", "Only its likeliest places were calculated, so a lower one may have been missed.", "A guest that takes a host atom's site, and leaves that atom between the others, can count as this defect too, but the search often misses such forms. The values aren't compared with those of the two as separate defects, which may cost less.", "Only the nearest neighbours are listed, so longer bonds may be left out.", "Every value leaves out spin–orbit coupling, which in r²SCAN+rVV10 narrows the host's gap by 0.02 eV (1%). It is strong in the 5d shell of Ta, so any level or spin that involves that shell is less sure.", "The host was relaxed with its symmetry kept. On a coarser k-mesh that both codes took, VASP's gap with the supercell's PAW files differs from our DFT code's in HSE06 by −0.019 eV (−0.8%), and in DD-RSH-CAM by −0.036 eV (−1.5%).", "DD-RSH-CAM's share of exact exchange comes from the electronic permittivity in r²SCAN, and wasn't made self-consistent.", "The search can miss a lower structure. In the quickest 59 settled defects of a random sample, twelve further random starting structures at each charge that they held lowered the least energy at some Fermi level by over 0.1 eV in 8, in r²SCAN's first supercell, and by up to 1.3 eV (26% of that gap). This record's search had no such random structures.", "To scale any error here, 0.1 eV is 4.4% of this crystal's gap in HSE06. The tests and other runs of ours that the methods' notes cite mostly used earlier builds of the programs."], "on r²SCAN+rVV10": ["The band edges are HSE06's, by our DFT code, 2.3 eV apart, with the top placed by VASP. Aligned by the mean electrostatic potential, HSE06's valence-band top lies 0.23 eV below r²SCAN+rVV10's, and its conduction-band bottom 0.24 eV above r²SCAN+rVV10's, whose gap is 1.80 eV with the supercell's settings. Unless it is said below, a deep level stays put while those edges move, so its depth changes by that edge's shift.", "The defect's levels aren't settled, since at a charge of +3 a rearrangement reached the far half of the cell. Started from the same rearrangement, the perfect supercell gains nothing that matters in PBEsol, so the rearrangement is the defect's own, and reaches too far for this cell.", "The study goes on without counting those runs of the defect, so none of the numbers below is settled. As the Fermi level rises through the gap, the defect's charge goes from +4 to +2, then +1, then 0, then −1, then −3. (+4/+2) lies 0.41 eV above the valence-band top and 1.85 eV below the conduction-band bottom. It takes more than one electron at once, but there the charge +3 lies 0.03 eV higher, so near that a negative U isn't shown. (+2/+1) lies 0.93 eV above the valence-band top and 1.34 eV below the conduction-band bottom. (+1/0) lies 1.13 eV above the valence-band top and 1.14 eV below the conduction-band bottom. (0/−1) lies 1.67 eV above the valence-band top and 0.60 eV below the conduction-band bottom. (−1/−3) lies 1.80 eV above the valence-band top and 0.46 eV below the conduction-band bottom. It takes more than one electron at once (negative U), and there the charge −2 lies 0.17 eV higher.", "At a charge of +2, with one unpaired electron and 71% of the atoms' spin on one Ta, it has 2 Ge at 2.50 to 2.87 Å, 4 Se at 2.50 to 2.73 Å and 1 As at 3.01 Å. At a charge of +4, with one unpaired electron and 70% of the atoms' spin on one Ta, it has 4 Se at 2.41 to 2.55 Å. At a charge of +1, it has 2 Ge at 2.51 to 2.54 Å, 4 Se at 2.54 to 2.75 Å and 1 As at 2.97 Å. At a charge of 0, with one unpaired electron and 69% of the atoms' spin on one Ta, it has 4 Se at 2.46 to 2.81 Å, 2 Ge at 2.55 to 2.58 Å and 1 As at 2.75 Å, and one As atom has moved 0.9 Å away from it. At a charge of −1, it has 1 Se at 2.49 Å, 2 Ge at 2.51 to 2.68 Å and 4 As at 2.58 to 2.83 Å, and 2 As atoms have moved 0.8 to 0.9 Å off their sites.", "At a charge of +1 the defect can capture an electron from the conduction-band bottom, which frees 1.14 eV. Its luminescence isn't settled, since its levels aren't, so these numbers are only for information. The atoms then move, by 8.9 amu^½ Å in mass-weighted distance, and give 0.40 eV to phonons, so the emission peaks at 0.74 eV. Of that relaxation, 0.04 eV is the correction for the cell's size, mostly for the ions' polarisation beyond it. The motion and its forces are only those within the cell. By the forces that set off that motion, the phonons' mean energy is 11 meV, and so the Huang–Rhys factor is 37. That makes the band 0.15 eV wide at half its height in the cold, and 0.34 eV at 300 K. The two states' parabolas cross 0.35 eV up, which is the classical barrier to capture without light. Any error in HSE06's gap passes into these energies.", "At a charge of +5, +3, +1, −1, −3 and −4 at least one starting structure didn't settle, or moved atoms too far out for this cell, and is left out. Where Ta has a partly filled d or f shell, its levels are less sure, since r²SCAN misplaces such a shell. The spin isn't settled, since with three unpaired electrons the charge of +2 lies only about 0.12 eV higher than with one; and with two unpaired electrons the charge of −1 lies only about 0.14 eV higher than with none. The search stops at a charge of −4, though the defect may have room for more electrons. So a level may be missing, and the formation energy too high where the Fermi level is high. Runs beyond it were made, but some didn't settle or moved atoms too far out for this cell.", "These further numbers aren't settled. Another state at a charge of +3 isn't counted, since a rearrangement reached the far half of the cell. If it is counted, then by r²SCAN+rVV10's own states, at +5, +4, +3, +2, +1, 0, −1, −2 and −3, (+4/+3) lies 0.39 eV above the valence-band top, and (+3/+2) lies 0.44 eV above the valence-band top.", "The chemical potentials rest on energies at 0 K in r²SCAN+rVV10, by our DFT code, of the elements, the host and any competing phases, each relaxed within its symmetry and searched for lower magnetic states in small cells. Those phases were picked from lists of known and predicted crystals by earlier calculations and learned potentials' estimates, so one may have been missed. Unmeasured cells that seem to be only the host with a little of the guest weren't counted."], "on HSE06": ["The defect's levels aren't settled, since at a charge of +3 a rearrangement reached the far half of the cell. Started from the same rearrangement, the perfect supercell gains nothing that matters in PBEsol, so the rearrangement is the defect's own, and reaches too far for this cell. The study goes on without counting those runs of the defect, so none of the numbers below is settled.", "Our DFT code then relaxed the perfect cell and 16 of the defect's structures in HSE06, on the same lattice but without dispersion forces. The perfect cell's atoms moved by up to 0.03 Å, which gained 0.04 eV, and the defect's structures were given the same moves beforehand. The valence-band top and the gap of 2.29 eV are HSE06's by our DFT code for the crystal's own cell, whose atoms were relaxed likewise, but on a k-mesh and with its symmetry kept. That widened the gap by 0.02 eV.", "At each structure's end our DFT code searched for a lower electronic state, with the net spin free. The atoms were held in that search, so it can miss a state that is lower only once they have moved. For the states that count it found none more than 0.03 eV lower.", "At a charge of +2 the defect was also relaxed from the structure and spin that it has in DD-RSH-CAM, which gave no clearly lower state that it holds tightly.", "It takes more than one electron at once (negative U), and there the charge −2 lies 0.15 eV higher.", "Counting from the valence-band top, the study from r²SCAN+rVV10's energies, in HSE06's gap of 2.27 eV on r²SCAN's structure, has (+4/+2) at 0.41 eV; (+2/+1) at 0.93 eV; (+1/0) at 1.13 eV; (0/−1) at 1.67 eV; (−1/−3) at 1.80 eV.", "At a charge of +3, with two unpaired electrons and 71% of the atoms' spin on one Ta, it has 4 Se at 2.49 to 2.70 Å, 1 As at 2.80 Å and 2 Ge at 2.95 to 3.01 Å. At a charge of +4, with one unpaired electron and 74% of the atoms' spin on one Ta, it has 4 Se at 2.41 to 2.53 Å. At a charge of +2, with one unpaired electron and 68% of the atoms' spin on one Ta, it has 2 Ge at 2.50 to 2.87 Å, 4 Se at 2.50 to 2.70 Å and 1 As at 2.97 Å. At a charge of +1, it has 2 Ge at 2.50 to 2.53 Å, 4 Se at 2.55 to 2.75 Å and 1 As at 2.94 Å. At a charge of 0, with one unpaired electron and 67% of the atoms' spin on one Ta, it has 4 Se at 2.48 to 2.76 Å, 2 Ge at 2.54 to 2.58 Å and 1 As at 2.75 Å, and one As atom has moved 0.9 Å away from it.", "The defect's own relaxation in HSE06 gained 0.03 eV at +5, 0.02 eV at +4, 0.03 eV at +3, 0.05 eV at +2, 0.05 eV at +1, 0.04 eV at 0, 0.03 eV at −1, 0.03 eV at −2 and 0.03 eV at −3.", "Its luminescence isn't settled, since its levels aren't, so these numbers are only for information. The atoms then move, by 9.1 amu^½ Å in mass-weighted distance, and give 0.20 eV to phonons, so the emission peaks at 0.99 eV. Of that relaxation, 0.04 eV is the correction for the cell's size, mostly for the ions' polarisation beyond it. The motion and its forces are only those within the cell. By the forces that set off that motion, the phonons' mean energy is 14 meV, and so the Huang–Rhys factor is 14. That makes the band 0.12 eV wide at half its height in the cold, and 0.24 eV at 300 K. The two states' parabolas cross 1.2 eV up, which is the classical barrier to capture without light. Any error in HSE06's gap passes into these energies.", "At a charge of +5, +3, +1, −1, −3 and −4 at least one starting structure didn't settle, or moved atoms too far out for this cell, and is left out. Where Ta has a partly filled d or f shell, its levels are less sure, since its starting structures and spins come from semilocal functionals, and a hybrid too can misplace such a shell. The search stops at a charge of −4, though the defect may have room for more electrons. So a level may be missing where the Fermi level is high. Runs beyond it were made, but some didn't settle or moved atoms too far out for this cell.", "These further numbers aren't settled. Another state at a charge of +3 isn't counted, since a rearrangement reached the far half of the cell before the hybrid's own relaxation. If it is counted, then by HSE06's own states, at +5, +4, +3, +2, +1, 0, −1, −2 and −3, the uncounted state at a charge of +3 misses being stable by 0.13 eV."], "on DD-RSH-CAM": ["The defect's levels aren't settled, since at a charge of +3 a rearrangement reached the far half of the cell. Started from the same rearrangement, the perfect supercell gains nothing that matters in PBEsol, so the rearrangement is the defect's own, and reaches too far for this cell. The study goes on without counting those runs of the defect, so none of the numbers below is settled.", "Our DFT code then relaxed the perfect cell and 15 of the defect's structures in DD-RSH-CAM, on the same lattice but without dispersion forces. The perfect cell's atoms moved by up to 0.02 Å, which gained 0.03 eV, and the defect's structures were given the same moves beforehand. The valence-band top and the gap of 2.46 eV are DD-RSH-CAM's by our DFT code for the crystal's own cell, whose atoms were relaxed likewise, but on a k-mesh and with its symmetry kept. That widened the gap by 0.01 eV. DD-RSH-CAM's share of exact exchange falls from 100% at short range to 12% at long range, which is the inverse of the crystal's electronic permittivity, and is half way between at 0.4 Å.", "At each structure's end our DFT code searched for a lower electronic state, with the net spin free. The atoms were held in that search, so it can miss a state that is lower only once they have moved. For the states that count it found none more than 0.03 eV lower.", "It takes more than one electron at once (negative U), and there the charge −2 lies 0.11 eV higher.", "Counting from the valence-band top, the study from r²SCAN+rVV10's energies, in HSE06's gap of 2.3 eV, has (+4/+2) at 0.41 eV; (+2/+1) at 0.93 eV; (+1/0) at 1.13 eV; (0/−1) at 1.67 eV; (−1/−3) at 1.80 eV. That puts (+4/+2) 1.85 eV, (+2/+1) 1.34 eV, (+1/0) 1.14 eV, (0/−1) 0.60 eV and (−1/−3) 0.46 eV below HSE06's conduction-band bottom.", "At a charge of +3, with two unpaired electrons and 72% of the atoms' spin on one Ta, it has 4 Se at 2.49 to 2.71 Å, 1 As at 2.81 Å and 2 Ge at 2.96 to 3.01 Å. At a charge of +4, with one unpaired electron and 76% of the atoms' spin on one Ta, it has 4 Se at 2.42 to 2.53 Å. At a charge of +2, with three unpaired electrons and 64% of the atoms' spin on one Ta, it has 4 Se at 2.62 to 2.73 Å, 2 Ge at 2.76 Å and 2 As at 2.84 to 3.18 Å. At a charge of +1, it has 2 Ge at 2.50 to 2.53 Å, 4 Se at 2.56 to 2.75 Å and 1 As at 2.96 Å. At a charge of 0, with one unpaired electron and 68% of the atoms' spin on one Ta, it has 4 Se at 2.48 to 2.77 Å, 2 Ge at 2.55 to 2.59 Å and 1 As at 2.75 Å, and one As atom has moved 0.9 Å away from it.", "The defect's own relaxation in DD-RSH-CAM gained 0.03 eV at +5, 0.02 eV at +4, 0.02 eV at +3, 0.02 eV at +2, 0.04 eV at +1, 0.03 eV at 0, 0.03 eV at −1, 0.03 eV at −2 and 0.03 eV at −3.", "At a charge of 0 the defect can capture a hole from the valence-band top, which frees 1.24 eV. Its luminescence isn't settled, since its levels aren't, so these numbers are only for information. The atoms then move, by 9.2 amu^½ Å in mass-weighted distance, and give 0.20 eV to phonons, so the emission peaks at 1.04 eV. Of that relaxation, 0.04 eV is the correction for the cell's size, mostly for the ions' polarisation beyond it. The motion and its forces are only those within the cell. By the forces that set off that motion, the phonons' mean energy is 14 meV, and so the Huang–Rhys factor is 14. That makes the band 0.12 eV wide at half its height in the cold, and 0.24 eV at 300 K. The two states' parabolas cross 1.4 eV up, which is the classical barrier to capture without light. Any error in DD-RSH-CAM's gap passes into these energies.", "At a charge of +5, +3, +1, −1, −3 and −4 at least one starting structure didn't settle, or moved atoms too far out for this cell, and is left out. Where Ta has a partly filled d or f shell, its levels are less sure, since its starting structures and spins come from semilocal functionals, and a hybrid too can misplace such a shell. The search stops at a charge of −4, though the defect may have room for more electrons. So a level may be missing where the Fermi level is high. Runs beyond it were made, but some didn't settle or moved atoms too far out for this cell.", "These further numbers aren't settled. Another state at a charge of +3 isn't counted, since a rearrangement reached the far half of the cell before the hybrid's own relaxation. If it is counted, then by DD-RSH-CAM's own states, at +5, +4, +3, +2, +1, 0, −1, −2 and −3, the uncounted state at a charge of +3 misses being stable by 0.21 eV."]}, "run_times": ["HSE06 single point, with a search for lower states, in our DFT code, 2 runs (48 to 49 atoms): 82 to 125 s each on 8 vCPUs (AMD EPYC).", "HSE06 relaxation, with a search for lower states, in our DFT code, 17 runs (48 to 49 atoms): 120 to 2,029 s each on 8 vCPUs (AMD EPYC, Intel Xeon).", "HSE06 band edges of the host in our DFT code (24 atoms): 22 s on 16 vCPUs (AMD EPYC).", "HSE06 relaxation of the host's own cell in our DFT code (24 atoms): 262 s on 8 vCPUs (Intel Xeon).", "HSE06 band edges of the host in our DFT code (24 atoms): 145 s on 8 vCPUs (Intel Xeon).", "DD-RSH-CAM single point, with a search for lower states, in our DFT code, 2 runs (48 to 49 atoms): 110 to 179 s each on 8 vCPUs (AMD EPYC).", "DD-RSH-CAM relaxation, with a search for lower states, in our DFT code, 16 runs (48 to 49 atoms): 178 to 2,502 s each on 8 vCPUs (AMD EPYC, Intel Xeon).", "DD-RSH-CAM band edges of the host in our DFT code (24 atoms): 45 s on 16 vCPUs (AMD EPYC).", "DD-RSH-CAM relaxation of the host's own cell in our DFT code (24 atoms): 362 s on 8 vCPUs (Intel Xeon).", "DD-RSH-CAM band edges of the host in our DFT code (24 atoms): 157 s on 8 vCPUs (Intel Xeon)."]}